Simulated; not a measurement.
{"layers_of": "Si", "formula": "Si", "series": "Only the coverage changes.", "face": "CoSi₂(110)", "about": "Part of a network of reactions for the thermal atomic layer deposition of CoSi2 on itself. The slab was cut from the crystal at rev-vdW-DF2's lattice (a = 5.349 Å), and is 7.6 Å thick, with its lowest 60% of atoms held and Co and Si outermost. In rev-vdW-DF2 its surface energy is 16% above that of the lowest face that was tried, (111), at chemical potentials midway between those of the film's equilibria with its two neighbouring solids. In rev-vdW-DF2's tests of this slab with Cl, CO and an adatom, a finer k-mesh than the energies' moved an energy of adsorption by up to 0.03 eV (1.8%), a wider cell (where the site was the same) by 0.02 eV (1.3%), and more held layers by 0.03 eV (1.8%), where the percentages are of those energies' mean size.", "method": "Plane-wave PAW DFT in our DFT code. rev-vdW-DF2 made the structures and vibrations, from starts that learned potentials proposed, and r²SCAN+rVV10, optB88-vdW and RPBE are single points on those structures. optB88-vdW is close kin to rev-vdW-DF2, so their agreement shows little. RPBE has no dispersion, so it binds large fragments too weakly, to the slab and to each other. A star marks what is adsorbed. Energies are electronic, with no zero-point energy unless they say so. PET-MAD ran with D3 dispersion. The slab is Co30Si60, with its lowest 54 atoms held, in a cell of 1.21 nm² by 25 Å, with a dipole correction. Its k-mesh is 2×2 shifted for structures and 3×3 shifted for energies, which are extrapolated from a Gaussian smearing of 0.2 eV. Each energy had a search for lower electronic states. rev-vdW-DF2's also tested for a magnet, and the other methods have spin only where it found one. Each layer is the lowest that was found with every copy whole and touching the slab, and with no atom of the slab over about 1.8 Å from its site. It has to repeat with the cell, so an order that doesn't fit is missed. Copies may not come within bonding distance, of about 1.25 single bonds, except by metal, Si or B atoms, or as bare P. Nothing here tests a layer against breaking up, or against a compound of the film.", "known_errors": ["Against 9 binding energies of H, O and small molecules on Ru, Rh and Ir, derived from measurements, the mean absolute error was 0.33 eV (29% of the mean size) in rev-vdW-DF2, 0.49 (43%) in r²SCAN+rVV10, 0.33 (29%) in optB88-vdW and 0.29 (25%) in RPBE. In rev-vdW-DF2, all of them were too strong. RPBE's error is mostly that of NH₃ and two alkanes, which it binds too weakly or not at all. In rev-vdW-DF2, 7 differences between them of over 0.2 eV (0.61 on average) were 25% off, and 100% had the right sign. So rev-vdW-DF2 missed our pass mark (0.2 eV and 25%, with differences under 50% off and 85% right in sign). Trends between faces are barely tested. No measured case had a halogen, a precursor or a large ligand, or was on Mo or a compound.", "Against the 7 densest layers seen in vacuum on Ru and Rh, the mean absolute error was 0.10 of a layer (17% of the mean size) in rev-vdW-DF2, 0.14 (23%) in r²SCAN+rVV10, 0.10 (17%) in optB88-vdW and 0.08 (14%) in RPBE. Ours end where one more molecule binds by under 30 kT, partly at assumed temperatures, and Cl's and Br's were 56% and 31% too dense in rev-vdW-DF2, though slow sticking may limit the measured ones. Against 2 measured falls of binding with coverage on Ru, the mean absolute error was 0.18 eV (41% of the mean size) in rev-vdW-DF2, 0.15 (34%) in r²SCAN+rVV10, 0.18 (40%) in optB88-vdW and 0.07 (16%) in RPBE. So rev-vdW-DF2 met our pass mark (20% in the layers, and 0.2 eV and 50% in the falls). No measured case was of a large ligand, or on Mo or a compound.", "For 42 random fragments and faces, a search twice as long from another seed differed by 0.010 eV a copy on average over 216 counts (4% of their mean change with coverage), and 0.24 at worst, where no atom of the slab had moved by over 0.8 Å. Where one had, it was 0.037 eV a copy on average over 69 counts (11% of their mean change with coverage), and 0.23 at worst.", "In 54 random cases with no spin in the narrower cells, VASP's r²SCAN+rVV10 gave the changes in a copy's mean energy with coverage within 0.011 eV of this program's on average (2.4% of their mean size), and 0.05 eV at worst."], "search": "At each count the learned potential PET-MAD began 64 to 96 relaxations, of ordered and random arrangements and of changes to the lowest. Another learned potential also ranked the lowest, with short anneals. DFT relaxed up to 4 of each count, and a lower one may exist.", "reaction": "SiH4(g) → Si* + 2 H2(g)", "how_to_read": "A further copy's energy is the mean for those added since the row before. Structures have z from the clean slab's highest atom. Only the last listed copy vibrates, with everything else still, and it needn't be a typical one.", "clean_face_in_rev-vdW-DF2": {"sides_Å": [[11.35, 0.0], [-3.78, 10.7]], "repeats_of_its_smallest_cell": 6, "work_function_eV": 5.09, "highest_atoms_Å": "Co 0.63 6.24 -1.92; Co 5.67 8.02 -1.92; Co 1.89 2.67 -1.93; Co 6.94 4.46 -1.93; Co -0.63 9.81 -1.93; Co 8.20 0.89 -1.92; Si 1.27 8.47 -1.87; Si 6.31 10.26 -1.87; Si 2.53 4.91 -1.87; Si 7.57 6.69 -1.87; Si 3.79 1.34 -1.87; Si 8.84 3.12 -1.87; Si -1.27 7.58 -1.87; Si 3.77 9.36 -1.87; Si -0.01 4.01 -1.87; Si 5.03 5.79 -1.87; Si 1.25 0.44 -1.87; Si 6.29 2.23 -1.87; Co -2.52 7.13 0.00; Co 2.52 8.92 0.00; Co -1.26 3.57 0.00; Co 3.78 5.35 0.00; Co 0.00 0.00 0.00; Co 5.04 1.78 0.00; Si -0.63 5.80 -0.04; Si 4.41 7.58 -0.04; Si 0.64 2.23 -0.03; Si 5.68 4.01 -0.04; Si -1.88 9.37 -0.03; Si 6.94 0.45 -0.04; Si 1.89 6.68 -0.04; Si 6.93 8.47 -0.04; Si 3.15 3.12 -0.03; Si 8.19 4.90 -0.03; Si 0.62 10.25 -0.03; Si 9.45 1.33 -0.04"}, "layers": [{"copies": 1, "per_nm²": 0.8, "each_further_copy_eV": {"rev-vdW-DF2": -0.22, "r²SCAN+rVV10": -0.26, "optB88-vdW": -0.13, "RPBE": -0.07, "range": "0.19 eV, 112% of their mean size (0.13 eV without RPBE)", "signs": "agree"}, "in_rev-vdW-DF2": {"copies_by_their_bonds": {"Si to 2 Co and 2 Si": 1}, "bonds_to_the_slab_Å": {"Si–Co": "2.51", "Si–Si": "2.33"}, "mean_bader_charge_e": 0.28, "work_function_eV": 5.11, "largest_move_of_a_slab_atom_Å": 0.2, "the_last_copy's_wavenumbers_cm-1": "128 242 312", "structure_Å": "Si 4.41 3.57 1.76"}}, {"copies": 3, "per_nm²": 2.5, "each_further_copy_eV": {"rev-vdW-DF2": -0.3, "r²SCAN+rVV10": -0.28, "optB88-vdW": -0.16, "RPBE": -0.06, "range": "0.24 eV, 120% of their mean size (0.14 eV without RPBE)", "signs": "agree"}, "mean_of_all_copies_eV": {"rev-vdW-DF2": -0.27, "r²SCAN+rVV10": -0.28, "optB88-vdW": -0.15, "RPBE": -0.06}, "in_rev-vdW-DF2": {"copies_by_their_bonds": {"Si to 1 Co and 2 Si": 2, "Si to 2 Co and 2 Si": 1}, "bonds_to_the_slab_Å": {"Si–Co": "2.24 to 2.81", "Si–Si": "2.40 to 2.72"}, "to_the_nearest_other_copy_Å": "2.37 to 2.49", "contacts_of_bonding_length_between_copies": {"Si–Si": 2}, "mean_bader_charge_e": 0.14, "work_function_eV": 4.91, "largest_move_of_a_slab_atom_Å": 0.2, "the_last_copy_is_bonded": "Si to 1 Co and 2 Si", "the_last_copy's_wavenumbers_cm-1": "170 200 346", "structure_Å": "Si 4.52 3.29 1.85; Si 0.17 4.09 1.72; Si 2.47 4.69 1.75"}}, {"copies": 6, "per_nm²": 4.9, "each_further_copy_eV": {"rev-vdW-DF2": -0.33, "r²SCAN+rVV10": -0.37, "optB88-vdW": -0.18, "RPBE": -0.17, "range": "0.20 eV, 76% of their mean size (0.19 eV without RPBE)", "signs": "agree"}, "mean_of_all_copies_eV": {"rev-vdW-DF2": -0.3, "r²SCAN+rVV10": -0.32, "optB88-vdW": -0.17, "RPBE": -0.11}, "in_rev-vdW-DF2": {"copies_by_their_bonds": {"Si to 2 Co and 2 Si": 4, "Si to 1 Co and 2 Si": 2}, "bonds_to_the_slab_Å": {"Si–Co": "2.29 to 2.77", "Si–Si": "2.40 to 2.71"}, "to_the_nearest_other_copy_Å": "2.48 to 2.52", "contacts_of_bonding_length_between_copies": {"Si–Si": 5}, "mean_bader_charge_e": 0.17, "work_function_eV": 4.78, "largest_move_of_a_slab_atom_Å": 0.17, "the_last_copy_is_bonded": "Si to 2 Co and 2 Si", "the_last_copy's_wavenumbers_cm-1": "169 214 286", "structure_Å": "Si 4.45 3.37 1.88; Si 0.09 4.05 1.85; Si 2.43 4.87 1.85; Si 3.09 7.30 1.86; Si 9.42 5.55 1.88; Si -0.56 1.62 1.86"}}, {"copies": 9, "per_nm²": 7.4, "each_further_copy_eV": {"rev-vdW-DF2": -0.28, "r²SCAN+rVV10": -0.17, "optB88-vdW": -0.18, "RPBE": 0.06, "range": "0.34 eV, 197% of their mean size (0.11 eV without RPBE)", "signs": "differ, but only by RPBE's"}, "mean_of_all_copies_eV": {"rev-vdW-DF2": -0.29, "r²SCAN+rVV10": -0.27, "optB88-vdW": -0.17, "RPBE": -0.06}, "in_rev-vdW-DF2": {"copies_by_their_bonds": {"Si to 1 Co and 1 Si": 4, "Si to 1 Co and 2 Si": 3, "Si to 2 Co and 2 Si": 1, "Si to 1 Co": 1}, "bonds_to_the_slab_Å": {"Si–Co": "2.22 to 2.74", "Si–Si": "2.38 to 2.72"}, "to_the_nearest_other_copy_Å": "2.35 to 2.52", "contacts_of_bonding_length_between_copies": {"Si–Si": 9}, "mean_bader_charge_e": 0.09, "work_function_eV": 4.79, "largest_move_of_a_slab_atom_Å": 0.33, "the_last_copy_is_bonded": "Si to 1 Co", "the_last_copy's_wavenumbers_cm-1": "230 266 317", "structure_Å": "Si 8.03 9.35 1.81; Si 1.16 9.14 1.84; Si 5.15 5.88 1.72; Si 6.53 2.00 1.72; Si 7.50 5.81 1.93; Si 0.48 11.67 2.09; Si -0.67 7.58 1.69; Si 8.43 3.54 1.80; Si 8.77 7.47 3.04"}}, {"copies": 12, "per_nm²": 9.9, "each_further_copy_eV": {"rev-vdW-DF2": -0.36, "r²SCAN+rVV10": -0.37, "optB88-vdW": -0.21, "RPBE": -0.09, "range": "0.28 eV, 109% of their mean size (0.16 eV without RPBE)", "signs": "agree"}, "mean_of_all_copies_eV": {"rev-vdW-DF2": -0.31, "r²SCAN+rVV10": -0.3, "optB88-vdW": -0.18, "RPBE": -0.07}, "in_rev-vdW-DF2": {"copies_by_their_bonds": {"Si to 1 Co and 1 Si": 6, "Si to 1 Co and 2 Si": 3, "Si to 2 Si": 2, "Si to 2 Co and 2 Si": 1}, "bonds_to_the_slab_Å": {"Si–Co": "2.28 to 2.81", "Si–Si": "2.37 to 2.92"}, "to_the_nearest_other_copy_Å": "2.42 to 2.52", "contacts_of_bonding_length_between_copies": {"Si–Si": 14}, "mean_bader_charge_e": 0.07, "work_function_eV": 4.68, "largest_move_of_a_slab_atom_Å": 0.31, "the_last_copy_is_bonded": "Si to 1 Co and 2 Si", "the_last_copy's_wavenumbers_cm-1": "171 246 293", "structure_Å": "Si 8.72 2.58 1.82; Si 2.12 2.47 2.00; Si 2.69 4.86 1.92; Si 9.45 0.20 1.92; Si 6.20 2.72 1.94; Si 7.83 8.89 2.01; Si 4.22 1.16 1.99; Si -1.23 7.92 1.79; Si 0.79 9.31 1.98; Si 5.09 5.11 2.02; Si 5.76 7.46 2.07; Si 3.99 9.12 1.95"}}, {"copies": 15, "per_nm²": 12.4, "each_further_copy_eV": {"rev-vdW-DF2": -0.54, "r²SCAN+rVV10": -0.6, "optB88-vdW": -0.42, "RPBE": -0.27, "range": "0.33 eV, 72% of their mean size (0.18 eV without RPBE)", "signs": "agree"}, "mean_of_all_copies_eV": {"rev-vdW-DF2": -0.36, "r²SCAN+rVV10": -0.36, "optB88-vdW": -0.23, "RPBE": -0.11}, "in_rev-vdW-DF2": {"copies_by_their_bonds": {"Si to 1 Co and 2 Si": 8, "Si to 2 Si": 6, "Si to 1 Co and 1 Si": 1}, "bonds_to_the_slab_Å": {"Si–Co": "2.21 to 2.39", "Si–Si": "2.40 to 2.91"}, "to_the_nearest_other_copy_Å": "2.35 to 2.53", "contacts_of_bonding_length_between_copies": {"Si–Si": 21}, "mean_bader_charge_e": 0.05, "work_function_eV": 4.61, "largest_move_of_a_slab_atom_Å": 0.15, "the_last_copy_is_bonded": "Si to 1 Co and 2 Si", "the_last_copy's_wavenumbers_cm-1": "198 297 372", "structure_Å": "Si 9.14 3.23 2.03; Si 0.56 6.19 2.17; Si 1.79 2.69 2.17; Si 2.61 4.94 1.93; Si 8.19 0.88 2.21; Si 6.91 4.41 2.13; Si 6.71 10.10 2.17; Si 1.29 8.45 1.91; Si 3.82 1.45 1.94; Si -2.65 8.66 1.98; Si -0.58 9.88 2.10; Si 6.11 2.16 1.99; Si 4.89 5.72 2.03; Si 5.42 8.05 2.12; Si 3.46 9.34 2.03"}}, {"copies": 18, "per_nm²": 14.8, "each_further_copy_eV": {"rev-vdW-DF2": -0.32, "r²SCAN+rVV10": -0.42, "optB88-vdW": -0.17, "RPBE": -0.06, "range": "0.36 eV, 148% of their mean size (0.25 eV without RPBE)", "signs": "agree"}, "mean_of_all_copies_eV": {"rev-vdW-DF2": -0.35, "r²SCAN+rVV10": -0.37, "optB88-vdW": -0.22, "RPBE": -0.1}, "in_rev-vdW-DF2": {"copies_by_their_bonds": {"Si to 1 Co and 2 Si": 6, "Si to 1 Co and 1 Si": 6, "Si to 2 Si": 6}, "bonds_to_the_slab_Å": {"Si–Co": "2.33 to 2.42", "Si–Si": "2.54 to 2.86"}, "to_the_nearest_other_copy_Å": "2.29 to 2.32", "contacts_of_bonding_length_between_copies": {"Si–Si": 27}, "mean_bader_charge_e": 0.04, "work_function_eV": 4.4, "largest_move_of_a_slab_atom_Å": 0.15, "the_last_copy_is_bonded": "Si to 1 Co and 1 Si", "the_last_copy's_wavenumbers_cm-1": "200 334 385", "structure_Å": "Si 2.68 4.95 2.03; Si 1.43 8.51 2.03; Si 0.17 12.08 2.03; Si -0.97 4.68 2.27; Si -2.22 8.24 2.27; Si 0.29 1.11 2.27; Si 6.79 4.43 2.16; Si 5.53 7.99 2.16; Si 8.05 0.86 2.16; Si 6.14 2.17 2.03; Si 4.88 5.74 2.03; Si 3.62 9.31 2.03; Si -0.48 9.82 2.16; Si 2.04 2.69 2.16; Si 0.78 6.26 2.16; Si 8.52 6.03 2.27; Si -4.08 9.59 2.27; Si -1.56 2.46 2.27"}}, {"copies": 20, "per_nm²": 16.5, "each_further_copy_eV": {"rev-vdW-DF2": 0.73, "r²SCAN+rVV10": 0.9, "optB88-vdW": 1.11, "RPBE": 0.92, "range": "0.38 eV, 42% of their mean size (0.38 eV without RPBE)", "signs": "agree"}, "mean_of_all_copies_eV": {"rev-vdW-DF2": -0.24, "r²SCAN+rVV10": -0.24, "optB88-vdW": -0.08, "RPBE": 0.0}, "in_rev-vdW-DF2": {"copies_by_their_bonds": {"Si to 1 Co and 1 Si": 16, "Si to 2 Si": 4}, "bonds_to_the_slab_Å": {"Si–Co": "2.34 to 2.56", "Si–Si": "2.43 to 2.68"}, "to_the_nearest_other_copy_Å": "2.29 to 2.40", "contacts_of_bonding_length_between_copies": {"Si–Si": 39}, "mean_bader_charge_e": 0.04, "work_function_eV": 4.36, "largest_move_of_a_slab_atom_Å": 0.26, "the_last_copy_is_bonded": "Si to 1 Co and 1 Si", "the_last_copy's_wavenumbers_cm-1": "193 280 300", "structure_Å": "Si 5.91 3.20 2.18; Si 1.67 3.23 2.12; Si 6.35 0.95 2.26; Si 2.64 5.36 1.97; Si 4.93 5.34 1.97; Si 0.59 1.03 2.18; Si -1.02 10.50 2.03; Si 1.22 9.75 2.26; Si 8.22 3.94 2.06; Si -0.46 4.41 2.14; Si 6.97 9.67 2.18; Si 9.80 2.26 2.35; Si 5.89 7.47 2.12; Si 1.66 7.50 2.18; Si 8.58 0.19 2.03; Si 3.83 8.69 2.12; Si -0.65 6.77 2.05; Si 8.02 6.29 2.14; Si 9.11 8.44 2.35; Si 3.74 2.01 2.12"}}], "denser_layers": "With 21 copies DFT's relaxations left no such layer: a copy rose out of contact with the slab (1 start). So the last row is where the search ended, and a real layer may saturate before or after it.", "unevenness": "In rev-vdW-DF2 these counts lie above patches of a thinner and a denser layer: 3 (0.25 eV a cell), 6 (0.32 eV a cell), 9 (0.57 eV a cell), 12 (0.56 eV a cell). Either the copies gather into islands, or the cell or the search missed a lower arrangement.", "lower_structures": ["In rev-vdW-DF2, with 20 in the cell, a start in which a copy rose out of contact with the slab ended 0.60 eV a cell lower, so that layer is at best metastable."], "whether_the_methods_agree_on_further_copies": {"margin_eV": 0.05, "on_each_member's_sign": {"agree": 7, "disagree": 1}, "on_each_pair's_order": {"agree": 14, "disagree": 1, "too_close_to_tell": 13}}, "run_times": ["a search for a fragment's layers with the learned potential PET-MAD (119 atoms): 5,893 s on 16 vCPUs (Intel Xeon).", "anneals by molecular dynamics, and relaxations with a learned potential, and not DFT, 10 runs (91 to 114 atoms): 99 to 178 s each on one shared H100.", "relaxations with a learned potential, and not DFT, 10 runs (91 to 114 atoms): 1 to 3 s each on one shared H100.", "rev-vdW-DF2 relaxation of a slab in our DFT code, 33 runs (90 to 114 atoms): 25 to 562 s each on 16 vCPUs (AMD EPYC, Intel Xeon).", "rev-vdW-DF2 single point on a slab in our DFT code, with a search for lower electronic states, 10 runs (90 to 110 atoms): 59 to 720 s each on 16 vCPUs (AMD EPYC, Intel Xeon).", "r²SCAN+rVV10 single point on a slab in our DFT code, with a search for lower electronic states, 9 runs (90 to 110 atoms): 108 to 485 s each on 16 vCPUs (AMD EPYC, Intel Xeon).", "optB88-vdW single point on a slab in our DFT code, with a search for lower electronic states, 9 runs (90 to 110 atoms): 44 to 369 s each on 16 vCPUs (AMD EPYC, Intel Xeon).", "RPBE single point on a slab in our DFT code, with a search for lower electronic states, 9 runs (90 to 110 atoms): 38 to 194 s each on 16 vCPUs (AMD EPYC, Intel Xeon).", "rev-vdW-DF2 force constants of an adsorbate by finite differences in our DFT code, 8 runs (91 to 110 atoms): 78 to 246 s each on 16 vCPUs (AMD EPYC, Intel Xeon)."]}